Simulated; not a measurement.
{"formula": "Sr2CeCu2S5", "space_group": "C2/m", "property": "refractive index and optical absorption", "method": {"name": "r²SCAN by independent particles, moved to HSE06's gap, without excitons, local fields, phonons or spin–orbit coupling", "program": "dft", "known_error": "In our tests on 54 crystals with direct gaps over 1.2 eV, it missed the refractive index measured below the gap by 3% on average, while Abbe numbers were about a quarter too high, and absorption near the edge was often only half the measured."}, "notes": ["The onsets share the error of HSE06's gap. In our three tests on gaps that end in an empty f level, HSE06 without spin–orbit coupling lay 0 to 1.1 eV above the measured optical gap.", "Coordinates of k are in the reciprocal axes of the conventional cell.", "The remaining notes are on the crystal's structure and ground state.", "r²SCAN leaves the 4f electron of trivalent Ce at the Fermi level, which can make an insulator a metal. A partly filled 4f shell has several states in r²SCAN, and a calculation can end in one that is up to 0.1 eV per atom above the lowest.", "r²SCAN puts Cu's and Ag's filled d levels too high, so such a compound's gap is typically 0.6 to 1.1 eV too narrow, and can close."], "caution": "Some of these results are doubtful; see the notes after them.", "values": {"refractive_index_at_long_wavelengths": 2.65, "electronic_permittivity": 7.0, "refractive_index_at_589_nm": 3.07, "refractive_index_at_589_nm_by_polarisation": {"along a": 2.67, "along b": 3.17, "perpendicular to the ab plane": 3.34}, "birefringence_at_long_wavelengths": 0.391, "birefringence_at_589_nm": 0.672, "abbe_number": null, "onset_of_direct_absorption_at_1_per_μm_eV": 1.55, "onset_above_band_gap_eV": 0.21, "onset_of_direct_absorption_at_10_per_μm_eV": 1.72, "direct_absorption_at_589_nm_per_μm": 9.8, "efficiency_of_an_ideal_solar_cell_0.5_μm_thick_by_direct_absorption_percent": 25.9}, "structure": {"cell": {"a": 13.052, "b": 3.999, "c": 9.296, "beta": 115.61}, "sites": [["Sr", "4i", 0.1719, 0, 0.6942], ["Ce", "2a", 0, 0, 0], ["Cu", "4i", 0.4417, 0, 0.7014], ["S", "2d", 0, 0.5, 0.5], ["S", "4i", 0.155, 0, 0.3103], ["S", "4i", 0.3842, 0, 0.0744]], "relaxed_in": "r²SCAN", "starting_structure": "a guess, made by putting other elements into another crystal's structure, and relaxing or resizing it with learned potentials"}, "ground_state": {"method": "r²SCAN", "program": "dft", "energy_above_hull_meV_per_atom": 0, "magnetic_order": "none"}, "notes_on_the_results": {"notes": ["Every transition is moved up by 1.06 eV, which makes the least direct gap 1.55 eV, as in HSE06. The band gap in HSE06 is 1.34 eV, and without phonons nothing is absorbed between the two.", "The transition across r²SCAN's least direct gap, at the zone-boundary point k = (0, 0, 0.5), is weak: its Kane energy 2|p|²/m is 0.08 eV, as a mean over polarisations. That is summed over the 2 transitions within about 0.03 eV of the lowest. The first transition at that point whose mean Kane energy is 1 eV or more lies 2.94 eV higher.", "Some polarisation reaches 1 per μm at 1.55 eV, and at 1.70 eV all of them do, a spread of 0.15 eV. The first polarisation lies at 6° from c and the last perpendicular to the bc plane, 82° apart.", "Up to 9 eV, the mean ε₂, smoothed by 0.1 eV, has peaks of 4.7 at 2.3 eV, 3.3 at 3.4 eV and 6.1 at 5.4 eV.", "Light of 589 nm lies above the direct gap, so the index there is the real part of a complex one, which we haven't tested and which can change fast with the wavelength. The mean index doesn't rise from 656 nm to 486, where it is 2.83 and 2.69, so it has no Abbe number.", "Sunlight (AM1.5G) offers 35.0 mA/cm² above the band gap of 1.34 eV, of which a film 500 nm thick on a mirror, with no reflection at its front, absorbs 27.1 by direct transitions. With only the radiative loss of a perfect absorber with that gap, a film's efficiency would be 25.9%. That is as uncertain as the absorption near the edge.", "The shift exceeds the gap that it corrects, so the strength of the absorption near the edge is uncertain. r²SCAN misplaces the f levels of Ce, so the transitions from or to them are unreliable.", "Spin–orbit coupling, which is left out, narrows the least direct gap by 0.08 eV, and may move the onsets by as much.", "The remaining notes are on the crystal's structure and ground state.", "Its Ce comes out tetravalent, with no moment, which is doubtful in a compound without N, O, F or Cl: in our tests Ce was trivalent in all 30 such compounds that had a gap and a measured structure, though most of their formulas ask for that. So the real crystal, if it exists, may have moments on Ce, and then a narrower gap or none, whatever the method's usual error."]}, "run_times": {"this_property": ["HSE06 single point with band energies (10 atoms, 81 k-points, bands at 8 k-points): 2.9 min on 16 vCPUs (Intel Xeon).", "r²SCAN single point with independent-particle optics (10 atoms, 144 k-points, 114 bands, k·p interpolation between the k-points): 83 s on 4 vCPUs (Intel Xeon).", "r²SCAN single point with independent-particle optics (10 atoms, 144 k-points, 1 k-point for the optics, 35 empty bands): 60 s on 4 vCPUs (Intel Xeon).", "Together these used 55 vCPU-minutes."]}}